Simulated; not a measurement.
{"formula": "Ho2OsGe2", "space_group": "C2/m", "property": "orbital make-up of the electronic states", "method": {"name": "r²SCAN, with Löwdin's projections of the states", "program": "our DFT code", "known_error": "In our tests on 61 crystals, our DFT code and VASP agreed within 0.05 eV on a centre and 1 point on a share nine times in ten, but another choice of orbitals often changes a share by 10 to 60% of itself, and typically moves a centre by 0.1 eV, or by 0.3 for an early metal's d and 0.7 for a metal's p."}, "notes": ["Our DFT code projects the states on free atoms' orbitals, made orthogonal by Löwdin's method, and our own script averages over energy, so counts and shares are approximate.", "A shell's centre is the mean energy of the middle 80% of its filled states, over all its element's atoms, and its marks are the means around their 10% and 90% points. Its count includes its share of the bonds, so a formally empty shell has one too.", "Energies are from the Fermi level, and states are counted down to −12 eV, or −17 for Ho 5d, Ge 4s and Ge 4p. A shell may have gaps between its marks, so its centre is a mean and needn't be a level. Weight in a distant band can pull a mark far out, and the centre too.", "Densities of states are of both spins, and are converged to about 5%, except beside narrow peaks and in dips. Those at the Fermi level are averaged over about 0.1 eV, so beside a steep edge they take in its tail.", "The rest of the states lies in shells that aren't named, such as most elements' outer s, or in no orbital, as between the atoms. Most metals' empty p shells aren't projected on, so their neighbours' counts and shares take in part of that weight.", "The d shell of Ho is wide enough to take in part of the neighbours' states, so its weight in the filled states and at the Fermi level can be too high.", "These states are calculated without spin–orbit coupling, which would split Os 5d.", "The remaining notes are on the crystal's structure and ground state.", "Ho is calculated as trivalent, with its 4f electrons held in the core, so their moment and levels are left out. Its PAW file is pslibrary's, regenerated with an added f projector that was set by agreement with VASP.", "The ground state's values with spin–orbit coupling are our DFT code's without it, plus the changes that VASP finds in r²SCAN, since our DFT code can't add it with our PAW files that hold 4f electrons in the core."], "structure": {"cell": {"a": 10.698, "b": 4.272, "c": 10.04, "beta": 118.11}, "sites": [["Ho", "4i", 0.0032, 0, 0.1744], ["Ho", "4i", 0.1832, 0, 0.6155], ["Os", "4i", 0.2694, 0, 0.1312], ["Ge", "4i", 0.3575, 0, 0.9388], ["Ge", "4i", 0.4874, 0, 0.6244]], "relaxed_in": "r²SCAN", "starting_structure": "a calculated one from the Materials Project"}, "values": {"filled_shells": {"Ho 5d": {"electrons_per_atom": 2.1, "centre_eV": -2.59, "lower_mark_eV": -7.7, "upper_mark_eV": -0.6}, "Os 5d": {"electrons_per_atom": 7.1, "centre_eV": -2.56, "lower_mark_eV": -4.9, "upper_mark_eV": -0.9}, "Ge 4s": {"electrons_per_atom": 1.3, "centre_eV": -9.29, "lower_mark_eV": -10.8, "upper_mark_eV": -5.3}, "Ge 4p": {"electrons_per_atom": 2.9, "centre_eV": -3.37, "lower_mark_eV": -6.0, "upper_mark_eV": -1.2}}, "states_at_the_fermi_level_per_eV_per_atom": 0.44, "mean_states_per_eV_per_atom_in_ranges_from_the_fermi_level": {"−1.5 to 0 eV": 0.59, "−0.3 to 0 eV": 0.28, "0 to 0.3 eV": 0.51, "0 to 1.5 eV": 0.52}, "shares_at_the_fermi_level_percent": {"Ho 5d": 56, "Os 5d": 22, "Ge 4p": 15, "Ge 4s": 1, "the rest": 6}, "states_at_the_fermi_level_per_eV_per_atom_of_its_element": {"Ho 5d": 0.62, "Os 5d": 0.49, "Ge 4s": 0.012, "Ge 4p": 0.16}}, "ground_state": {"method": "r²SCAN", "program": "our DFT code", "energy_above_hull_meV_per_atom": 0, "magnetic_order_without_4f_moments": "none"}, "notes_on_the_results": {"notes": ["Within 1.5 eV of the Fermi level the density of states, per eV and atom and averaged over about 0.1 eV, is highest (0.97) at −1.45 eV. Within 1.5 eV of the Fermi level it is lowest (0.24) at −0.15 eV."]}, "run_times": {"this_property": ["Our DFT code, r²SCAN single point with density of states (10 atoms, 9×9×9 k-mesh, 17×17×17 k-mesh for the density of states): 1.9 min on 16 vCPUs (AMD EPYC)."]}}